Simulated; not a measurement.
{"formula": "BaPdS2", "space_group": "Cmcm", "property": "vacancy", "of": {"defect": "Ba vacancy", "charge": 0}, "method": {"name": "r²SCAN+rVV10 supercell, relaxed in a fixed cell", "program": "dft", "known_error": "In 25 pure metals the vacancy's energy was 0.3 eV from the measured one on average and up to 1.1 eV off, and five vacancies other than O's in compounds with a gap were 0.2 to 1.1 eV too low; no alloy or metallic compound was checked, and of magnetic compounds only two oxides, whose O vacancies were 0.3 and 0.9 eV too high."}, "notes": ["It is in a supercell of 64 atoms that repeats every 12.6 Å.", "In the compound the chemical potential of Ba is at most its element's, and wherever it is lower, the vacancy costs less by as much.", "Only the neutral defect was calculated, though in a crystal with a gap a charged one may cost less."], "caution": "The crystal's structure or ground state is in some doubt; see the notes after the results.", "values": {"formation_energy_with_its_atom_put_in_its_element_eV": 6.59, "the_same_with_no_atom_moved_eV": 6.85, "element_as": "bcc Ba (space group Im-3m)", "change_of_net_moment_muB": 2.0}, "structure": {"cell": {"a": 6.782, "b": 10.663, "c": 5.6}, "sites": [["Ba", "4c", 0, 0.3496, 0.25], ["Pd", "4a", 0, 0, 0], ["S", "8g", 0.2374, 0.0965, 0.25]], "relaxed_in": "r²SCAN+rVV10", "starting_structure": "a calculated one from the Materials Project"}, "ground_state": {"method": "r²SCAN+rVV10", "program": "dft", "energy_above_hull_meV_per_atom": 15, "magnetic_order": "none"}, "notes_on_the_results": {"notes": ["Relaxing moves the nearest atoms: 8 S by 0.04 Å outwards on average.", "The crystal's gap in r²SCAN+rVV10 is 0.32 eV, and the vacancy leaves 2.0 empty states about 0.1 eV above the valence band.", "A learned potential (PET-OMat) gave DFT its first guess, and found no other low minimum by pushing the atoms around this vacancy. Four further starting structures for DFT had a new bond between two of the vacancy's anions. Those gave no clearly lower form.", "The remaining notes are on the crystal's structure and ground state.", "In r²SCAN+rVV10, a gap as narrow as this crystal's is often half the real one, or less."]}, "run_times": {"this_property": ["The learned potential PET-OMat, relaxations of a supercell with a vacancy (63 atoms, 1 defect position): 27 s on 16 vCPUs (Intel Xeon).", "r²SCAN+rVV10 relaxation in a fixed cell, 11 runs (9 k-points): from 42 s (64 atoms, 4 steps) to 90 s (63 atoms, spin-polarised, 4 steps) on 16 vCPUs (AMD EPYC), summing to 12 min.", "r²SCAN+rVV10 single point, 22 runs (63 atoms, spin-polarised): from 41 s to 1.7 min (both of those: 9 k-points) on 16 vCPUs, summing to 26 min.", "r²SCAN+rVV10 single point, 2 runs (8 atoms): 8 s (72 k-points) and 14 s (216 k-points) on 4 vCPUs (AMD EPYC).", "Together these used 10 vCPU-hours.", "Its runs, timed or not, include those on the perfect crystal, but not any shared ones behind its element's energy."]}}